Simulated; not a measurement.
{"formula": "Ba2PdSe", "space_group": "Cmcm", "property": "plasma frequency and Fermi velocity", "method": {"name": "r²SCAN+rVV10", "program": "The DFT code and BoltzTraP2 26.3.1", "known_error": "In our tests on 28 metals, its plasma frequencies missed the measured ones by 13% in the median and were mostly too high, most of all in the magnets Fe and FeSn, at 1.7 and 2.6 times the measured."}, "notes": ["The sums over the Fermi surface are at 300 K, without spin–orbit coupling. The plasma frequency is Drude's, unscreened. All electrons are taken to have one mean free path λ, which isn't calculated. Correlations that make electrons heavier are left out."], "caution": "Some of these results are doubtful; see the notes after them.", "values": {"plasma_frequency_eV": 0.95, "rms_fermi_velocity_1e5_m_per_s": 3.79, "resistivity_times_mean_free_path_1e-16_ohm_m2": 232, "lowest_plasma_frequency_eV": 0.34, "highest_plasma_frequency_eV": 1.4, "resistivity_times_mean_free_path_along_best_axis_1e-16_ohm_m2": 129, "resistivity_times_mean_free_path_along_worst_axis_1e-16_ohm_m2": null}, "structure": {"cell": {"a": 4.511, "b": 25.43, "c": 4.677}, "sites": [["Ba", "4c", 0, 0.0613, 0.25], ["Ba", "4c", 0, 0.3179, 0.25], ["Pd", "4c", 0, 0.466, 0.25], ["Se", "4c", 0, 0.1886, 0.25]], "relaxed_in": "r²SCAN+rVV10", "starting_structure": "a calculated one from the Alexandria database"}, "ground_state": {"method": "r²SCAN+rVV10", "program": "dft", "energy_above_hull_meV_per_atom": 54, "magnetic_order": "none"}, "notes_on_the_results": {"notes": ["The plasma frequency is 1.40 eV along c, 0.81 along a and 0.34 along b, with a root mean square of 0.95. On their own k-mesh, these sums have 0.081 states per eV and atom at the Fermi level.", "The resistivity times λ is 129 × 10⁻¹⁶ Ω m² along c, 238 along a and 1000 along b, with a harmonic mean of 232. A product of over 999 isn't given as a value, since it is only rough, and the k-mesh's noise can make it far too low.", "These figures aren't quite converged: between the two densest k-meshes that were used, the lowest, the middle and the highest plasma frequency differ by 0.00, 0.01 and 0.10 eV, and their root mean square by 6%.", "A check of the slopes at some points suggests that the interpolation makes the plasma frequency about 3% too low.", "In this method it has few carriers, whose number rests on a slight overlap of the bands, so these figures are only rough.", "The remaining notes are on the crystal's structure and ground state.", "The ground state's bands, in r²SCAN+rVV10, touch or overlap only slightly, and that functional can close a real gap."]}, "run_times": {"this_property": ["r²SCAN+rVV10 single point with band energies, 24 runs (8 atoms, 243 k-points): from 9 s (bands at 68 k-points) to 55 s (bands at 1,748 k-points) on 16 vCPUs, summing to 13 min.", "BoltzTraP2, band interpolation and Boltzmann transport, 5 runs (8 atoms, 3 bands): from 3 s (371 irreducible k-points) to 47 s (2,498 irreducible k-points) on 4 vCPUs (AMD EPYC), summing to 65 s.", "BoltzTraP2, band interpolation and Boltzmann transport, 2 runs (8 atoms, 3 bands): 2.4 min (6,699 irreducible k-points) and 13 min (13,984 irreducible k-points) on 32 vCPUs.", "Together these used 12 vCPU-hours."]}}